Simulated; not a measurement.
{"formula": "YPd5As", "space_group": "P4/mmm", "property": "surface energy and work function", "of": {"face": "(0 0 1)", "termination": "half a plane of As, with 2 Pd at 1.48 Å beneath it as cut"}, "method": {"name": "r²SCAN on a slab", "program": "dft", "known_error": "In our r²SCAN tests, work functions were 0.2 eV too low on average and up to 0.7 (37 faces of 16 crystals), and five elements' mean surface energies within 21% of measurement; compounds' are untested."}, "notes": ["The surface stress is rough: in our test on one face of a metal, it went from 0.8 to 1.9 N/m with the mesh and the thickness.", "The cut leaves half of one plane on each side, and a face that ends in a whole plane can have very different values.", "The cut breaks 24.0 Pd–As (2.52 Å) and 12.0 Pd–Pd (2.95 Å) bonds per nm², for the two new faces together.", "The slab is bare and stoichiometric. A learned potential (PET-OMat) chose its cut and starting positions, from which r²SCAN relaxed it. A reconstruction may have been missed, and no other thickness was tried."], "structure": {"cell": {"a": 4.08, "c": 7.109}, "sites": [["Y", "1a", 0, 0, 0], ["Pd", "1c", 0.5, 0.5, 0], ["Pd", "4i", 0, 0.5, 0.2924], ["As", "1d", 0.5, 0.5, 0.5]], "relaxed_in": "r²SCAN", "starting_structure": "a calculated one from the Alexandria database", "slab": {"atoms": 28, "thickness_A": 14.2, "surface_cell": {"a": 5.77, "b": 5.77, "gamma": 90.0}}}, "values": {"surface_energy_J_per_m2": 1.15, "work_function_eV": 5.16, "tensile_surface_stress_averaged_over_directions_N_per_m": 1.0, "outer_atoms_move_out_from_slab_middle_A": {"As": -0.39}}, "ground_state": {"method": "r²SCAN", "program": "dft", "energy_above_hull_meV_per_atom": 0, "magnetic_order": "none"}, "run_times": {"this_property": ["The learned potential PET-OMat, first guess at the structure, which DFT may not use (7 atoms): 8 s on 4 vCPUs (AMD EPYC).", "The learned potential PET-OMat, screening and relaxations of candidate slabs, 3 runs (at most 112 atoms): from 30 s (1 face) to 3.2 min (13 faces) on 16 vCPUs, summing to 4.2 min.", "r²SCAN relaxation in a fixed cell, 5 runs (cell with vacuum): from 35 s (28 atoms, 49 k-points, 4 steps) to 1.7 min (28 atoms, 45 k-points, 4 steps) on 16 vCPUs (Intel Xeon), summing to 6.7 min.", "r²SCAN single point, 8 runs: from 40 s (28 atoms, 100 k-points, cell with vacuum) to 2.9 min (56 atoms, 56 k-points, cell with vacuum) on 16 vCPUs, summing to 12 min.", "r²SCAN single point, 2 runs (7 atoms): 58 s (1,792 k-points) and 86 s (1,862 k-points) on 4 vCPUs (Intel Xeon).", "Together these used 6.2 vCPU-hours.", "These runs were for 5 cuts of its faces together."]}}